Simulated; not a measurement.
{"formula": "Ba3GeO5", "space_group": "R3m", "property": "Pockels effect", "method": {"name": "r²SCAN perturbation theory for χ⁽²⁾, the Raman tensors, the Born charges and the vibrations at Γ, in a clamped cell at 0 K and at low optical frequency", "program": "The DFT code, with our own scripts for combining those by Veithen, Gonze and Ghosez's formula", "known_error": "In our tests of χ⁽²⁾, from which the electrons' part follows, on 17 crystals with gaps over 1.5 eV in r²SCAN, a main entry was typically 15% from the one measured with infrared light and at worst 3 times it, in NaNO₂, and small entries were far rougher."}, "notes": ["The electrons' response keeps r²SCAN's own gap, which is about 3.3 eV on its k-mesh, though a mesh can miss the band edges. The electrons' part of r doesn't rest on the vibrations, and is given for its own best directions.", "The remaining notes are on the crystal's structure and ground state.", "The gap in r²SCAN is typically 20 to 30% too narrow, by our tests."], "values": {"largest_r_pm_per_V": null, "largest_n3r_pm_per_V": null, "largest_n3r_over_the_permittivity_along_the_field_pm_per_V": null, "largest_electrons_part_pm_per_V": 1.88, "refractive_indices_for_light_polarised": {"across c": 1.845, "along c": 1.839}}, "measured": ["Measured on Ba3GeO5 (tetragonal): refractive index 1.91 (at 589 nm, greatest principal value).", "Measured on Ba3GeO5 (tetragonal): refractive index 1.9 (at 589 nm, least principal value)."], "structure": {"cell": {"a": 7.975, "c": 28.396}, "sites": [["Ba", "9b", 0.1567, 0.8433, 0], ["Ba", "9b", 0.1659, 0.8341, 0.7772], ["Ba", "9b", 0.1767, 0.8233, 0.5548], ["Ge", "3a", 0, 0, 0.2215], ["Ge", "3a", 0, 0, 0.4404], ["Ge", "3a", 0, 0, 0.6611], ["O", "3a", 0, 0, 0.0562], ["O", "3a", 0, 0, 0.1595], ["O", "3a", 0, 0, 0.3779], ["O", "3a", 0, 0, 0.5987], ["O", "3a", 0, 0, 0.8291], ["O", "3a", 0, 0, 0.9431], ["O", "9b", 0.1204, 0.8796, 0.6822], ["O", "9b", 0.1209, 0.8791, 0.4611], ["O", "9b", 0.2121, 0.7879, 0.9079]], "relaxed_in": "r²SCAN", "starting_structure": "a calculated one from the Alexandria database"}, "ground_state": {"method": "r²SCAN", "program": "dft", "energy_above_hull_meV_per_atom": 51, "magnetic_order": "none"}, "notes_on_the_results": {"notes": ["No r is given. A polar vibration, at 18i cm⁻¹, is too near zero to tell whether the crystal would distort, since for such a vibration a real frequency under 20 cm⁻¹ can't be told from an imaginary one. That vibration's kinetic energy is 78% Ba and 21% O.", "The remaining notes are on the crystal's structure and ground state.", "The crystal lies 51 meV per atom above another structure of this formula, one from the Materials Project in space group P4/ncc."]}, "run_times": {"this_property": ["r²SCAN DFPT Raman tensors and χ⁽²⁾ with their ground state (27 atoms, 2×2×2 k-mesh, 4×4×4 k-mesh for the density and further k-points of its own for the field's response): 4.2 min on 16 vCPUs (AMD EPYC).", "r²SCAN DFPT Γ-point phonons, permittivity and Born charges with their ground state (27 atoms, 25 k-points, further k-points of its own for the field's response): 1.9 min on 16 vCPUs (AMD EPYC).", "Together these used 98 vCPU-minutes."]}}